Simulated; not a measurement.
{"formula": "NaZrVO5", "space_group": "C2/c", "property": "electric field gradients and quadrupole couplings", "method": {"name": "r²SCAN", "program": "dft", "known_error": "In our tests on 74 crystals, 83 quadrupole couplings of various elements lay typically 10% from the measured ones, and within 25% four times in five, though small ones can be far off."}, "notes": ["The gradients are for atoms at rest. Vzz is the tensor's principal value of largest size. A coupling is the size of eQVzz/h, for the isotope's tabulated quadrupole moment Q (Stone, IAEA, INDC(NDS)-0833, 2021). A site's number counts its element's sites in the structure's order.", "The remaining notes are on the crystal's structure and ground state.", "In a chromate or an alkali metal's vanadate, the gap in r²SCAN can be too wide, as four were by 15 to 23% in our tests."], "caution": "Some of these results are doubtful; see the notes after them.", "values": {"sites": {"Na": {"Vzz_1e21_V_per_m2": -1.59, "asymmetry": 0.75, "Vzz_axis": "along b (towards a neighbouring O)", "isotope": "23Na", "quadrupole_coupling_size_MHz": 3.99, "highest_NQR_line_MHz": 2.18}, "Zr": {"Vzz_1e21_V_per_m2": -19.7, "asymmetry": 0.11, "isotope": "91Zr", "quadrupole_coupling_size_MHz": 83.7, "highest_NQR_line_MHz": 25.0}, "V": {"Vzz_1e21_V_per_m2": -1.43, "asymmetry": 0.97, "isotope": "51V", "quadrupole_coupling_size_MHz": 1.8, "highest_NQR_line_MHz": 0.346}, "O1": {"Vzz_1e21_V_per_m2": -2.02, "asymmetry": 0.21, "isotope": "17O", "quadrupole_coupling_size_MHz": 1.25, "highest_NQR_line_MHz": 0.372}, "O2": {"Vzz_1e21_V_per_m2": 2.11, "asymmetry": 0.52, "isotope": "17O", "quadrupole_coupling_size_MHz": 1.31, "highest_NQR_line_MHz": 0.374}, "O3": {"Vzz_1e21_V_per_m2": 2.31, "asymmetry": 0.48, "isotope": "17O", "quadrupole_coupling_size_MHz": 1.43, "highest_NQR_line_MHz": 0.412}}}, "structure": {"cell": {"a": 7.123, "b": 9.081, "c": 7.554, "beta": 113.98}, "sites": [["Na", "4e", 0, 0.3245, 0.25], ["Zr", "4a", 0, 0, 0], ["V", "4e", 0, 0.6742, 0.25], ["O", "4e", 0, 0.0756, 0.25], ["O", "8f", 0.0955, 0.2155, 0.6218], ["O", "8f", 0.1849, 0.4393, 0.9045]], "relaxed_in": "r²SCAN", "starting_structure": "a calculated one from the Alexandria database"}, "ground_state": {"method": "r²SCAN", "program": "dft", "energy_above_hull_meV_per_atom": 31, "magnetic_order": "none"}, "notes_on_the_results": {"notes": ["Where the asymmetry is near 1, Vzz's sign and axis say little."]}, "run_times": {"this_property": ["r²SCAN single point with electric field gradients (16 atoms, 175 k-points): 8 s on 16 vCPUs (Intel Xeon)."]}}